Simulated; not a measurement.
{"what": "The passage of one Mn atom through monolayer h-BN with a divacancy.", "series": ["Metals through monolayer h-BN with a divacancy (the metal changes)", "Mn through openings in monolayer h-BN (the opening changes)", "Mn through sheets with a divacancy (the sheet changes)"], "method": "Plane-wave PAW DFT in our DFT code, with a smooth cutoff about 510 eV, Gaussian smearing of 0.01 eV, a dipole correction and a search for lower electronic states at each minimum and top. Structures, and every value that names no other method, are from r²SCAN+rVV10 on Γ alone, at its own lattice constant. The values of HSE06+rVV10, rev-vdW-DF2, RPBE are single points at those structures, and not their own minima or saddles. HSE06's rVV10 has our DFT code's own fitted damping. RPBE has no dispersion. The periodic cell is neutral, with one guest, and the sheet free-standing, with no substrate, metal film or field. Energies are static, with no zero-point or thermal terms, and with collinear spin and no spin–orbit coupling.", "search": "The learned potential PET-MAD-S 1.6 proposed the structures: it dropped the atom on up to ten spots of each face (or of one, where they're alike) and put it at 16 random places in the sheet, all within 2.5 Å of the defect's middle, and relaxed 1 way through, of which 1 had its minima relaxed in DFT. The minima and tops given here were then relaxed in r²SCAN+rVV10, with every atom free and the cell fixed, the tops by a climbing elastic band. The atom was also dropped into the widest channel in r²SCAN+rVV10 itself. The path is the lowest over all those hops, which may be joined through copies by symmetry. Hops that looked far lower than the highest weren't climbed. No path was tried on which the atom stays behind in place of one of the sheet's, so a lower route may exist.", "lab_check": "The barriers are unchecked, as we found no measured one for a metal's passage through a known opening. Against related measurements, mostly on supported sheets or bulk crystals, r²SCAN+rVV10 missed two of our marks. Taking a top under the free atom's energy plus 0.3 eV as passable, it gave 4 of 5 reported outcomes (3 of them inferred with DFT's help), but not the only one that was blocked, Au at bilayer silica. For K on graphene it gave a binding 46% (0.46 eV) stronger, and a height just over 7% lower, than those on graphite, against marks of 25% and 7%. It met our marks on 6 bond lengths in graphene's holes (1.2% off on average; 4 are EXAFS fits of N-doped carbon powders) and on adatoms' sites and magnetism (5 of 6 right, but not Co's site).", "known_errors": "The search can miss a lower path or minimum. A second one, with other random starts and twice the effort, moved 5 of 58 random cases' barriers by over 0.1 eV: one down by 0.4 eV (53%), and four up by 8 to 14%. Another learned potential led DFT to a barrier over 0.1 eV lower in 2 of 27 (by 4 to 5%), and to such a deeper minimum in 1 of 28 (by 7% of its binding). Cells about twice as large moved 10 barriers by 0.05 eV on average (1.5% of their mean, but 45% of the smallest), and their binding energies by up to 7%, though the cases that depend most on the k-mesh weren't among them. In 4 cases VASP, on the same structures, differed by up to 0.02 eV in the barrier (at most 8%) and up to 0.13 eV in the binding energy (29% of that one).", "definitions": "A minimum counts if the guest has pulled none of the sheet's atoms from its place and lies within 3.3 Å of the defect's axis, or else only where no other was found. A landing is the lowest such one that an atom dropped from that side relaxed into, which can lie within the sheet, or at which the proposed paths stopped at over 0.5 Å from the middle on that side, if the way from there has the same top. A barrier is the path's top over that landing, so it leaves out the energy to get away again afterwards. The binding energy is the free atom's and the empty sheet's, less that of the deepest minimum that counts, which needn't lie on the path. A height is over the sheet's middle plane, as that lies about the atom. The solid metal is Mn started in its antiferromagnetic γ form, which in r²SCAN+rVV10 slides to bcc.", "empty_sheet": {"cell": "B35N35", "unstrained_lattice_constant_A": 2.499, "faces_are_alike": true, "widest_straight_channel_radius_to_the_nuclei_A": 1.9, "buckling_A": 0.02, "cell_moment_muB": {"r²SCAN+rVV10": 0.0, "HSE06+rVV10": 0.0, "rev-vdW-DF2": 0.0, "RPBE": 0.0}, "highest_filled_and_lowest_empty_level_from_the_upper_vacuum_eV": {"r²SCAN+rVV10": [-6.04, -4.43], "HSE06+rVV10": [-6.59, -4.02]}, "about": "This is the lowest form that was found from starts near the plain cut. One whose atoms have hopped to other sites could be lower.", "largest_move_as_the_opening_relaxed_A": 0.24}, "free_atom_moment_muB": {"r²SCAN+rVV10": 5.0, "HSE06+rVV10": 5.0, "rev-vdW-DF2": 5.0, "RPBE": 5.0}, "outcome": "In r²SCAN+rVV10 the opening holds the atom 6.9 eV more tightly than the perfect sheet does, so getting away costs more than passing.", "energies": {"barrier_from_above_eV": {"r²SCAN+rVV10": 0.05, "HSE06+rVV10": 0.04, "rev-vdW-DF2": 0.08, "RPBE": 0.13}, "binding_energy_eV": {"r²SCAN+rVV10": 7.04, "HSE06+rVV10": 6.74, "rev-vdW-DF2": 6.75, "RPBE": 6.07}, "top_over_the_free_atom_eV": {"r²SCAN+rVV10": -6.99, "HSE06+rVV10": -6.7, "rev-vdW-DF2": -6.67, "RPBE": -5.94}, "deepest_minimum_over_the_solid_metal_eV": {"r²SCAN+rVV10": -3.59}, "top_over_the_solid_metal_eV": {"r²SCAN+rVV10": -3.54}, "deepest_minimum_over_an_adatom_on_the_perfect_sheet_eV": {"r²SCAN+rVV10": -6.88, "HSE06+rVV10": -6.56, "rev-vdW-DF2": -6.59, "RPBE": -6.14}, "top_over_an_adatom_on_the_perfect_sheet_eV": {"r²SCAN+rVV10": -6.83, "HSE06+rVV10": -6.52, "rev-vdW-DF2": -6.51, "RPBE": -6.02}}, "agreement": {"barrier_from_above": "The 4 functionals span 0.09 eV, and agree on the sign.", "binding_energy": "The 4 functionals span 0.97 eV (14% of r²SCAN+rVV10's value), and agree on the sign.", "top_over_the_free_atom": "The 4 functionals span 1.05 eV (15% of r²SCAN+rVV10's value), and agree on the sign."}, "landing_from_above": {"height_A": 0.47, "nearest_neighbours_A": {"N": [1.87, 1.88], "B": [2.19, 2.19]}, "guest_hirshfeld_moment_muB": 4.15, "guest_bader_charge_e": 1.18, "largest_move_of_a_sheet_atom_A": 0.5, "cell_moment_muB": {"r²SCAN+rVV10": 5.0, "HSE06+rVV10": 5.0, "rev-vdW-DF2": 5.0, "RPBE": 5.0}, "highest_filled_and_lowest_empty_level_from_the_upper_vacuum_eV": {"r²SCAN+rVV10": [-4.87, -3.22], "HSE06+rVV10": [-5.54, -2.88]}}, "top_of_the_path": {"height_A": 0.0, "nearest_neighbours_A": {"N": [1.86, 1.86], "B": [2.15, 2.15]}, "guest_hirshfeld_moment_muB": 4.09, "guest_bader_charge_e": 1.19, "largest_move_of_a_sheet_atom_A": 0.35, "cell_moment_muB": {"r²SCAN+rVV10": 5.0, "HSE06+rVV10": 5.0, "rev-vdW-DF2": 5.0, "RPBE": 5.0}, "highest_filled_and_lowest_empty_level_from_the_upper_vacuum_eV": {"r²SCAN+rVV10": [-4.99, -3.16], "HSE06+rVV10": [-5.64, -2.89]}, "energy_of_bending_the_sheet_alone_eV": 0.92}, "path": {"about": "From above to below, in r²SCAN+rVV10. Energies count from the landing from above, and the images' include the smearing's entropy.", "steps": [{"minimum_eV": 0.0, "height_A": 0.47, "nearest_neighbours_A": {"N": [1.87, 1.88], "B": [2.19, 2.19]}}, {"hop": "climbed", "top_eV": 0.05, "images_height_A": [0.47, 0.37, 0.0, -0.35, -0.47], "images_eV": [0.0, 0.02, 0.05, 0.02, 0.0], "images_cell_moment_muB": [5.0, 5.0, 5.0, 5.0, 5.0]}, {"minimum_eV": 0.0, "height_A": -0.47, "nearest_neighbours_A": {"N": [1.87, 1.88], "B": [2.19, 2.19]}}], "crosses_this_far_from_the_axis_A": 0.2}, "structures": {"about": "Cartesian positions in Å, from r²SCAN+rVV10, of the guest and of 24 of the sheet's atoms about its way.", "cell": [[14.996, 0.0, 0.0], [-7.498, 12.987, 0.0], [0.0, 0.0, 14.0]], "empty": ["B -1.95 2.53 0.00", "N -0.71 1.88 0.00", "N -1.90 3.98 0.00", "B 1.90 -3.95 0.00", "B 0.79 -1.63 0.00", "N 1.93 -2.51 0.00", "B 1.81 0.13 0.00", "N 3.14 -0.41 0.00", "B 0.60 2.41 0.00", "N 1.81 1.63 0.00", "B -0.63 4.66 0.00", "N 0.61 3.90 0.00", "B 3.19 -1.84 0.00", "B 4.37 0.33 0.00", "B 3.07 2.43 0.00", "N -4.39 -0.34 0.00", "B -4.35 -1.78 0.00", "N -3.07 -2.48 0.00", "B -3.17 0.42 0.00", "N -1.98 -0.32 -0.01", "N -3.20 1.85 0.00", "B -0.57 -3.87 0.00", "B -1.79 -1.72 0.00", "N -0.51 -2.38 0.00"], "landing_from_above": ["Mn -0.20 0.11 0.70", "B -1.86 2.54 0.29", "N -0.59 1.93 0.46", "N -1.88 3.99 0.09", "B 1.87 -3.98 0.01", "B 0.63 -1.85 0.23", "N 1.88 -2.53 0.11", "B 1.92 0.38 0.22", "N 3.13 -0.36 0.11", "B 0.62 2.59 0.20", "N 1.89 1.81 0.13", "B -0.63 4.70 -0.01", "N 0.64 4.01 -0.01", "B 3.13 -1.81 0.08", "B 4.38 0.37 0.01", "B 3.14 2.54 -0.01", "N -4.39 -0.37 0.10", "B -4.39 -1.81 0.00", "N -3.15 -2.56 -0.01", "B -3.13 0.34 0.30", "N -1.97 -0.45 0.47", "N -3.11 1.80 0.28", "B -0.63 -3.99 -0.01", "B -1.93 -1.83 0.20", "N -0.63 -2.54 0.13"], "top_of_the_path": ["Mn -0.21 0.12 0.00", "B -1.87 2.54 -0.15", "N -0.61 1.91 -0.31", "N -1.88 3.99 -0.12", "B 1.88 -3.98 0.07", "B 0.64 -1.85 0.13", "N 1.88 -2.53 0.08", "B 1.92 0.37 -0.13", "N 3.13 -0.36 -0.08", "B 0.62 2.58 -0.24", "N 1.89 1.81 -0.19", "B -0.63 4.71 -0.13", "N 0.64 4.01 -0.17", "B 3.13 -1.81 0.00", "B 4.39 0.37 -0.07", "B 3.14 2.54 -0.13", "N -4.40 -0.37 0.12", "B -4.39 -1.81 0.13", "N -3.15 -2.56 0.17", "B -3.13 0.35 0.15", "N -1.96 -0.43 0.32", "N -3.11 1.80 0.00", "B -0.63 -3.99 0.13", "B -1.93 -1.83 0.24", "N -0.63 -2.54 0.19"]}, "run_times": ["relaxation with r²SCAN+rVV10 in our DFT code (2 atoms): 4 s on 8 vCPUs (AMD EPYC).", "starting structures, relaxed by the learned potential PET-MAD-S 1.6 (70 atoms): 67 s on 4 vCPUs (AMD EPYC).", "r²SCAN+rVV10 relaxations in our DFT code, with searches for lower electronic states, 21 runs (70 to 71 atoms): 45 to 218 s each on 16 vCPUs (AMD EPYC).", "a search for resting places and paths, by the learned potential PET-MAD-S 1.6 (71 atoms): 220 s on 8 vCPUs (AMD EPYC).", "r²SCAN+rVV10 climbing elastic band in our DFT code, with a search for lower electronic states at its top, 2 runs (71 atoms): 356 to 357 s each on 16 vCPUs (AMD EPYC).", "single points in our DFT code, with searches for lower electronic states, by r²SCAN+rVV10, rev-vdW-DF2, RPBE, 4 runs (1 to 71 atoms): 64 to 160 s each on 16 vCPUs (AMD EPYC).", "HSE06+rVV10 single point in our DFT code, started from r²SCAN+rVV10's, with searches for lower electronic states, 4 runs (1 to 71 atoms): 12 to 27 s each on one H200.", "single points in our DFT code, with searches for lower electronic states, by r²SCAN+rVV10 (70 atoms): 116 s on 16 vCPUs (AMD EPYC).", "r²SCAN+rVV10 relaxation of the solid metal in our DFT code (2 atoms): 24 s on 8 vCPUs (AMD EPYC)."]}